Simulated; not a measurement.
{"film": "amorphous SrTiO₃", "guest": "Zr", "charge": "+4", "method": "Plane-wave PAW DFT in our DFT code, at Γ, in fixed periodic cells with one added atom of the guest. Many starts were proposed by a learned potential, and r²SCAN found every structure here, with a cutoff of 330 eV, coarse grids and a held total spin. Energies are single points at those structures, with a free spin and the program's search for lower electronic states, in r²SCAN, r²SCAN+rVV10 and PBEsol at 570 eV, and in HSE06 and DD-PBE0 at 510 eV. (The cutoffs are smooth, and the program's warnings quote their upper ends, 10% higher.) Another method may prefer another site, spin or path than r²SCAN's. DD-PBE0 is PBE0 with 1/ε∞ of exact exchange, here 0.26. A full shell with a wide gap was tested for a magnetic state only in r²SCAN. There is no spin–orbit coupling, and no thermal or zero-point term. A cell's highest filled and lowest empty Kohn–Sham levels are given where they lie at the guest, shifted for its images, which can put them outside the gap.", "cells": "The film is modelled by 6 periodic cells, with no surface, which were chosen from 8 for a low energy and a wide gap. First the learned potential PET-MAD-S 1.6 quenched them from the melt at a median rate of about 60 K/ps, with springs to keep hot anions from pairing. r²SCAN, in an earlier build of our DFT code, then aged each by keeping whichever of over 100 local disturbances lowered it, and r²SCAN+rVV10 relaxed it to zero stress. This record uses 2 of them.", "check_against_measurements": "This film and charge haven't been checked. In the method's main check, which it missed, singly charged ions' barriers in SiO₂ and As₂Se₃ were about a quarter too low. Six looser comparisons were from 56% too low to 31% too high, and four disputed or doubtful measurements were missed by factors of 2 to 9.", "known_errors": "Cells' barriers scatter by a median 21% of their mean. A missed chain leaves a barrier too high, and a missed site too low. Searched twice as hard from another seed, 11 barriers under 2.8 eV moved by a mean of 7% (37% at worst). Higher ones are usually too high: 11 moved by a mean of 12% (39% at worst), mostly downwards. The RPA, at r²SCAN's structures, differed from 113 full shells' barriers by a mean of 4%, and VASP's r²SCAN from 14 barriers by 1%. In cells four times as large, 9 barriers at charge +1 moved by a mean of 1.4%, and 3 other saddles weren't found again. Real films have rarer and deeper traps, and other defects, than a few small cells do.", "film_alone": {"atoms_in_a_cell": {"O": 63, "Sr": 21, "Ti": 21}, "density_g_per_cm3": 4.22, "r²SCAN_permittivity_at_Γ_as_a_median_of_three_cells": {"static": 15.32, "optical": 3.8}, "gap_at_Γ_eV": {"r²SCAN": 3.57, "r²SCAN+rVV10": 3.56, "PBEsol": 3.17, "HSE06": 4.8, "DD-PBE0": 5.67}}, "definitions": "A cell's barrier is the highest top on the lowest chain of hops found that takes the guest from its lowest site to a site at least 10 Å away, and counts from the lowest site. The search, in r²SCAN, pulled the guest from the low sites in many directions, ran elastic bands between some of them, converged the saddles that mattered, and relaxed to both sides of each. The other methods were run only at the first site and r²SCAN's one or two highest tops, so they can miss their own highest. It's that atom's own barrier, with no field and no other defect. The charge is the whole cell's, and the barrier has no correction for its images. The film's strain energy is that of its atoms as they stand, with the guest taken away, over the untouched film. Its lasting change compares the last site with the first, each emptied and relaxed. Two of the film's atoms count as bonded up to 0.33 Å over their covalent radii's sum, unless both are Si, Ge, B or P and they share two or more N, O or C neighbours. A bond is listed as broken or made only if their distance also changes by over 0.5 Å, and a metal's contacts with metals, Si or Ge aren't listed.", "this_charge's_mean_energy_over_the_stablest_at_mid-gap_eV": {"r²SCAN": 0.0, "HSE06": 0.0}, "methods_spread_percent_of_r²SCAN's": 9, "methods_agree_on_the_cells'_order": true, "rates": {"about": "log₁₀ of the rate a second of such a move, from each method's mean barrier, with an assumed prefactor of 10¹³ a second, no field, and the film and the charge unchanged. An error of 0.2 eV is 1.5 powers of ten at 400 °C.", "100 °C": {"r²SCAN": -40.9, "r²SCAN+rVV10": -41.3, "PBEsol": -36.6, "HSE06": -39.8, "DD-PBE0": -40.1, "r²SCAN's_slowest_and_fastest_cells": [-48.9, -32.8]}, "400 °C": {"r²SCAN": -16.9, "r²SCAN+rVV10": -17.1, "PBEsol": -14.5, "HSE06": -16.3, "DD-PBE0": -16.4, "r²SCAN's_slowest_and_fastest_cells": [-21.3, -12.4]}}, "by_cell": {"cell 1": {"search": "10 paths that a learned potential proposed, 332 pulls and 20 bands met 328 sites and 55 converged saddles, in 29,920 force calls, of which the last 5,809 gained little or nothing. It had gone on from a lower site that was found after it first ended.", "r²SCAN": {"lowest_site": {"film's_bonds_changed": {"broken": {"Sr–O": 45, "Ti–O": 13}, "made": {"Sr–O": 39, "Ti–O": 15}}, "guest's_Bader_charge_e": 2.6, "cell's_moment_μB": 0, "film's_strain_energy_eV": 9.13}, "highest_top": {"distance_from_the_lowest_site_Å": 6.8, "film's_bonds_changed_since_then": {"broken": {"Sr–O": 26, "Ti–O": 5}, "made": {"Sr–O": 25, "Ti–O": 3}}, "neighbours_Å": "O 1.87, O 2.02, O 2.09, O 2.12, O 2.69, O 2.98", "guest's_Bader_charge_e": 2.53, "cell's_moment_μB": 0, "film's_strain_energy_eV": 11.52}, "hops": [{"top_eV": 1.41, "top_is": "the highest point of a pull or a band, as no saddle converged", "neighbours_at_the_top_Å": "O 1.94, O 2.05, O 2.08, O 2.08, O 2.33, O 2.91", "next_site_eV": 0.0, "neighbours_there_Å": "O 1.96, O 2.05, O 2.07, O 2.09, O 2.23, O 2.33", "guest_moves_Å": 0.0, "film's_largest_move_Å": 0.7}, {"top_eV": 4.13, "top_is": "the highest point of a pull or a band, as no saddle converged", "neighbours_at_the_top_Å": "O 1.86, O 1.94, O 2.01, O 2.69", "next_site_eV": 2.61, "neighbours_there_Å": "O 1.87, O 2.04, O 2.06, O 2.11, O 2.39", "guest_moves_Å": 2.7, "film's_largest_move_Å": 1.8}, {"top_eV": 3.75, "neighbours_at_the_top_Å": "O 1.89, O 2.01, O 2.12, O 2.12, O 2.20", "next_site_eV": 2.23, "neighbours_there_Å": "O 1.99, O 2.05, O 2.06, O 2.06, O 2.19", "guest_moves_Å": 2.3, "film's_largest_move_Å": 3.1, "lesser_sites_passed": 3}, {"top_eV": 4.59, "neighbours_at_the_top_Å": "O 1.87, O 2.02, O 2.09, O 2.12, O 2.69, O 2.98", "next_site_eV": 1.85, "neighbours_there_Å": "O 1.89, O 2.01, O 2.04, O 2.10, O 2.62", "guest_moves_Å": 4.8, "film's_largest_move_Å": 3.7, "lesser_sites_passed": 5}, {"top_eV": 2.44, "next_site_eV": 1.07, "neighbours_there_Å": "O 1.90, O 2.05, O 2.12, O 2.14, O 2.15, O 2.45", "guest_moves_Å": 3.0, "film's_largest_move_Å": 3.2, "lesser_sites_passed": 1}, {"top_eV": 4.11, "top_is": "the highest point of a pull or a band, as no saddle converged", "neighbours_at_the_top_Å": "O 1.87, O 1.99, O 2.00, O 2.17, O 2.51, O 2.85", "next_site_eV": 2.46, "neighbours_there_Å": "O 1.88, O 1.98, O 2.12, O 2.14, O 2.35, O 2.43", "guest_moves_Å": 5.0, "film's_largest_move_Å": 2.8, "lesser_sites_passed": 5}], "film's_bonds_changed_at_the_end": {"broken": {"Sr–O": 21, "Ti–O": 7}, "made": {"Sr–O": 26, "Ti–O": 7}}, "lasting_change_in_the_film_eV": -1.27}}}, "doubts": ["Some of these results are doubtful; see the notes after them."], "notes_on_the_results": {"doubts": ["In cell 2 the guest leaves the film damaged, so a lower way probably exists, which may be a collective one."]}, "run_times": ["further relaxations at one charge, in r²SCAN at the searches' cutoff, in our DFT code, 2 runs (106 atoms): 84 to 92 s each on one H100.", "a stretch of the search for hops, in r²SCAN at the searches' cutoff, in our DFT code, 9 runs (106 atoms): 326 to 2,845 s each on one H100.", "searches for saddles and their ends with a learned potential, and not DFT, 8 runs (106 atoms): 338 to 826 s each on one shared H100.", "saddles from proposed paths, in r²SCAN at the searches' cutoff, in our DFT code, 4 runs (106 atoms): 54 to 158 s each on one H100.", "bands that could complete a lower chain, in r²SCAN at the searches' cutoff, in our DFT code (106 atoms): 19 s on one H100.", "relaxations of the film with the guest taken out, in r²SCAN at the searches' cutoff, in our DFT code, 4 runs (105 atoms): 348 to 658 s each on 4 vCPUs (AMD EPYC 9755).", "single points in r²SCAN, with the search for lower states, in our DFT code, 10 runs (105 to 106 atoms): 88 to 1,006 s each on 8 vCPUs (AMD EPYC 9755).", "single points in r²SCAN, then r²SCAN+rVV10, then PBEsol, with the search for lower states, in our DFT code, 5 runs (106 atoms): 158 to 237 s each on 8 vCPUs (AMD EPYC 9755).", "single points in HSE06, then DD-PBE0, with the search for lower states, in our DFT code, 5 runs (106 atoms): 17 to 27 s each on one H100."]}